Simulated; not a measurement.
{"material": "amorphous Sn₄₆In₂₇Al₁₆Zn₁₁ oxide", "nominal_atomic_percent": {"Al": 5.98, "In": 10.09, "O": 62.62, "Sn": 17.2, "Zn": 4.11}, "how_its_cells_were_made": "The learned potential PET-MAD-S 1.6 cooled 6 melts of about 99 atoms (starting temperature 3400 to 3900 K) at 74 to 87 K/ps, with its pressure corrected to DFT's, to 45% of their starting temperature, and then to 300 K in a few ps. VASP, in r²SCAN+rVV10 without spin, then relaxed each glass's atoms and volume at 0 K. Springs kept the hot anions from pairing. So fast a quench leaves more disorder than a real glass has, and the composition may really crystallise or unmix.", "cell": "Number 1 of 6. One cell's values scatter about the glass's.", "atoms_in_the_cell": {"Al": 6, "In": 10, "O": 62, "Sn": 17, "Zn": 4}, "structure": {"method": "A learned potential's quench, last relaxed in r²SCAN+rVV10 by our DFT code.", "cubic_cell_side_angstrom": 10.711, "positions_angstrom": {"Al": [[7.07, 7.06, 1.93], [5.73, 9.33, 9.2], [4.56, 6.1, 10.57], [10.16, 8.22, 1.42], [9.61, 2.97, 10.18], [4.25, 3.31, 0.46]], "In": [[9.39, 5.05, 6.65], [9.54, 7.47, 4.33], [4.95, 3.95, 7.78], [4.11, 4.02, 3.5], [8.3, 8.14, 7.43], [6.64, 9.63, 4.23], [1.52, 1.92, 5.02], [1.47, 9.69, 2.91], [9.1, 1.47, 2.49], [7.53, 1.26, 8.51]], "O": [[3.12, 10.56, 1.08], [0.12, 3.93, 9.31], [5.55, 8.06, 5.35], [9.32, 6.49, 8.2], [7.9, 6.05, 3.18], [10.27, 1.59, 4.33], [0.72, 4.94, 6.95], [3.02, 4.37, 7.9], [8.41, 1.21, 6.6], [5.46, 0.13, 2.61], [5.86, 3.41, 4.46], [10.04, 9.55, 0.25], [5.19, 5.76, 3.68], [5.19, 4.43, 9.83], [7.91, 0.89, 0.89], [8.29, 9.77, 8.89], [3.54, 4.99, 0.93], [5.91, 0.34, 5.48], [1.08, 10.23, 5.09], [6.29, 8.08, 8.09], [5.61, 5.56, 6.63], [8.53, 9.13, 5.41], [3.54, 9.36, 6.8], [8.13, 6.59, 5.76], [5.86, 3.4, 1.46], [5.9, 2.31, 7.1], [7.93, 0.62, 4.01], [10.19, 9.04, 3.05], [3.45, 9.11, 3.32], [1.37, 8.28, 1.23], [3.53, 2.65, 2.09], [5.91, 8.16, 2.74], [2.48, 6.35, 3.39], [5.78, 0.11, 8.32], [10.48, 6.51, 1.98], [2.42, 2.55, 10.4], [10.32, 5.35, 4.45], [4.88, 1.72, 10.49], [1.56, 10.23, 9.5], [8.46, 3.32, 3.11], [1.72, 1.07, 2.93], [3.97, 9.47, 9.5], [3.17, 6.85, 5.82], [0.64, 7.51, 5.47], [3.83, 7.56, 0.77], [7.84, 3.15, 9.47], [10.44, 9.76, 7.25], [4.06, 6.88, 9.01], [1.56, 6.35, 10.27], [0.94, 4.26, 2.08], [8.97, 4.42, 0.61], [1.44, 7.82, 8.22], [3.2, 1.49, 8.07], [3.51, 1.35, 5.13], [8.37, 8.02, 1.38], [0.67, 1.96, 6.89], [6.29, 6.18, 0.6], [7.92, 3.89, 5.89], [6.15, 9.32, 0.17], [10.42, 2.08, 0.91], [9.62, 1.46, 9.16], [2.39, 3.91, 4.71]], "Sn": [[1.55, 2.46, 1.5], [1.53, 5.66, 5.22], [9.62, 4.77, 2.56], [1.79, 6.1, 1.51], [2.41, 8.22, 9.95], [4.64, 9.31, 1.5], [10.29, 10.35, 9.19], [4.14, 7.41, 4.06], [6.78, 5.28, 4.91], [1.55, 3.15, 8.15], [3.27, 0.65, 9.91], [1.55, 8.93, 6.58], [7.02, 4.31, 0.16], [7.08, 2.06, 5.33], [4.69, 7.34, 7.13], [9.71, 0.11, 5.55], [4.46, 0.59, 6.78]], "Zn": [[0.42, 6.04, 8.77], [8.04, 9.72, 0.4], [3.83, 0.9, 3.28], [6.15, 1.41, 1.27]]}}, "density": {"method": "The volume that VASP's r²SCAN+rVV10 gave after the learned potential's quench.", "known_error": "It was 4% from the measured density (root mean square) in 45 oxide glasses and dense films.", "g_per_cm3": 6.19}, "thermal_conductivity": {"method": "Calculated by the harmonic theory of Allen and Feldman, in r²SCAN+rVV10 without spin, by our plane-wave PAW DFT code. That relaxed the cell's atoms again at its volume, to 0.003 eV/Å, and found its force constants by perturbation theory, at 500 eV and Γ. They were interpolated to 4×4×4 wavevectors, with the long-ranged forces of the Born charges. A mode's diffusivity sums its couplings to the others by the heat flux, and we gave that sum's delta function a Gaussian's standard deviation of 1.1 meV, which is four spacings of the lower half of the modes. The modes have Bose–Einstein statistics, and the structure is frozen at every temperature. Anharmonicity, the long free paths of sound waves, any electrons' heat and a film's interfaces are left out.", "known_error": "It usually reads low, and it failed its check on films. For about 55 bulk oxide glasses at room temperature, it gave a median 0.8 of the measured value, and 0.65 to 1.1 for eight in ten. About a quarter of those were measured as diffusivities, which we multiplied by our own heat capacities. For 19 oxide and nitride films the median was 0.8 too, but that range was 0.5 to 1.6, and it predicted the changes between one laboratory's films no better than assuming none. In–Zn and In–Ga–Zn oxides read 0.45 to 0.75, and no oxide of Hf or Zr could be checked. Other temperatures are nearly unchecked, and the cold values can be much lower still, as Si₃N₄'s was at 100 K.", "at_300_k_w_per_m_k": 0.816, "along_x_y_and_z_at_300_k_w_per_m_k": [0.918, 0.79, 0.74], "by_temperature_w_per_m_k": {"100 K": 0.439, "150 K": 0.585, "200 K": 0.689, "250 K": 0.763, "300 K": 0.816, "400 K": 0.881, "500 K": 0.917, "600 K": 0.939}}, "dielectric_response": {"method": "Perturbation theory in r²SCAN+rVV10 by our DFT code, on a shifted 2×2×2 mesh, with the ions' part from the harmonic modes at Γ. One soft mode can dominate that part in a cell.", "known_error": "These weren't themselves checked against measurements. In 356 oxide cells both constants were a median 2% above those of a method in VASP, whose static constant erred by about 25% against measured oxides. That one was 1.6 to 1.8 times too high for five of nine films with much La or Zr, and only 0.4 to 0.6 of the four highest measured constants, those of Nb₂O₅, SrTa₂O₆, LaLuO₃ and a bismuth borate.", "electronic_dielectric_constant": 4.16, "static_dielectric_constant": 16.4, "mean_born_charges_e": {"Al": 2.96, "In": 3.29, "O": -2.07, "Sn": 4.06, "Zn": 2.19}}, "run_times": ["r²SCAN+rVV10 relaxation, perturbation theory with a field and Allen–Feldman sums in our DFT code (99 atoms): 573 s on 16 vCPUs (AMD EPYC)."]}